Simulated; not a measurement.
{"formula": "La2RuZn3", "space_group": "R-3m", "property": "Bader charges", "method": {"name": "r²SCAN, with Bader's analysis of the density", "program": "our DFT code", "known_error": "In our tests on over 100 crystals, our DFT code's and VASP's mean charges of an element differed by 0.01 e in the median, and by about 0.3 e at most, in perchlorates, where our DFT code's match a calculation with all the electrons."}, "notes": ["A Bader charge is not an oxidation state: in a salt it's usually smaller, and in an alloy it also counts how the atoms share the space.", "Our own script averages the atoms' charges, and gives any maximum of the density on a bond between two like atoms of a non-metal or metalloid to those atoms.", "Electrons between the atoms, as in an electride, count as an atom's unless the density has a maximum there."], "values": {"mean_charges_e": {"La": 1.16, "Ru": -1.03, "Zn": -0.43}, "mean_basin_volumes_Å3": {"La": 21.7, "Ru": 22.4, "Zn": 17.6}}, "structure": {"cell": {"a": 5.417, "c": 14.03}, "sites": [["La", "6c", 0, 0, 0.3696], ["Ru", "3a", 0, 0, 0], ["Zn", "9d", 0.5, 0, 0.5]], "relaxed_in": "r²SCAN", "starting_structure": "a calculated one from the Alexandria database"}, "ground_state": {"method": "r²SCAN", "program": "our DFT code", "energy_above_hull_meV_per_atom": 95, "magnetic_order": "none"}, "run_times": {"this_property": ["Our DFT code, r²SCAN single point with Bader charges (6 atoms, 9×9×9 k-mesh): 18 s on 4 vCPUs (Intel Xeon)."]}}